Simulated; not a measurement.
{"series": "Core levels after adsorption of the chlorosilanes on bare monoclinic HfO₂(-111)", "what_changes": "the number of Cl", "about": "These values are gathered from the members' own records, and the series may have further members that aren't given here. A pair of members is compared in the methods that have both. The methods disagree on it if two put it in opposite orders, each by more than any stated margin, and it's otherwise too close to tell if one is within that margin. Signs are counted likewise. A percentage is null where the mean size is within the margin. Agreement between methods doesn't show that they're right.", "quantities": [{"quantity": "Si 2p3/2 binding energy from the clean face's vacuum level, in eV", "methods_and_checks": ["Plane-wave PAW DFT in VASP 6.6.1, as the difference of total energies with and without a core hole, corrected on a surface for the hole's periodic images. Each functional takes the same structure, which r²SCAN+rVV10 in our DFT code relaxed, mostly from a learned potential's proposal. Each element's binding energies are tied to one measured line, so the functionals' agreement on their size shows little, and it's their changes between members that test them. The runs have a frozen core, and on our test molecules r²SCAN's 2p shifts of Al, Si, P and S were on average 6 to 7% larger than all-electron PySCF's, by up to 0.6 eV, and some metals' were off by as large a share or more. A small shift whose initial- and final-state parts nearly cancel can be off by a larger one. A member with unlike atoms of an element gives the sort that its note names. Unless the quantity names an element, that atom can be of another element from one member to the next, as the one that binds comes first. Outside metals each face has its own zero, its vacuum level, so a change of binding energy between faces includes that of their potentials, and spectra wouldn't show it as it stands. Members can differ in their site and coverage, and their own records have the known errors."], "members": [{"member": "SiH4", "note": "2p3/2 of Si in SiH4, bonded to 4 H, and to O of the surface; its sort is unchecked against measurements", "r²SCAN": 105.77, "HSE06": 105.84, "PBEsol": 105.68}, {"member": "SiCl4", "note": "2p3/2 of Si in SiCl4, bonded to 4 Cl, and to O of the surface; its sort is unchecked against measurements", "r²SCAN": 108.35, "HSE06": 108.46, "PBEsol": 108.1}], "agreement": {"margin": 0.1, "all methods": {"on_each_member's_sign": {"agree": 2, "disagree": 0}, "on_each_pair's_order": {"agree": 1, "disagree": 0}}, "HSE06 against r²SCAN": {"on_each_member's_sign": {"agree": 2, "disagree": 0}, "on_each_pair's_order": {"agree": 1, "disagree": 0}, "mean_difference": 0.09, "mean_absolute_difference_as_percent_of_the_mean_size": 0.1, "mean_absolute_difference_in_changes_between_members_as_percent_of_their_mean_size": 1.6}, "PBEsol against r²SCAN": {"on_each_member's_sign": {"agree": 2, "disagree": 0}, "on_each_pair's_order": {"agree": 1, "disagree": 0}, "mean_difference": -0.17, "mean_absolute_difference_as_percent_of_the_mean_size": 0.2, "mean_absolute_difference_in_changes_between_members_as_percent_of_their_mean_size": 6.2}}}, {"quantity": "shift of the named atom's line from the free molecule's, in eV", "methods_and_checks": ["Plane-wave PAW DFT in VASP 6.6.1, as the difference of total energies with and without a core hole, corrected on a surface for the hole's periodic images. Each functional takes the same structure, which r²SCAN+rVV10 in our DFT code relaxed, mostly from a learned potential's proposal. Each element's binding energies are tied to one measured line, so the functionals' agreement on their size shows little, and it's their changes between members that test them. The runs have a frozen core, and on our test molecules r²SCAN's 2p shifts of Al, Si, P and S were on average 6 to 7% larger than all-electron PySCF's, by up to 0.6 eV, and some metals' were off by as large a share or more. A small shift whose initial- and final-state parts nearly cancel can be off by a larger one. A member with unlike atoms of an element gives the sort that its note names. Unless the quantity names an element, that atom can be of another element from one member to the next, as the one that binds comes first. Outside metals each face has its own zero, its vacuum level, so a change of binding energy between faces includes that of their potentials, and spectra wouldn't show it as it stands. Members can differ in their site and coverage, and their own records have the known errors."], "members": [{"member": "SiH4", "note": "2p3/2 of Si in SiH4, bonded to 4 H, and to O of the surface; counted from free SiH4's Si bonded to 4 H; its sort is unchecked against measurements", "r²SCAN": -1.33, "HSE06": -1.26, "PBEsol": -1.42}, {"member": "SiCl4", "note": "2p3/2 of Si in SiCl4, bonded to 4 Cl, and to O of the surface; counted from free SiCl4's Si bonded to 4 Cl; its sort is unchecked against measurements", "r²SCAN": -1.85, "HSE06": -1.81, "PBEsol": -1.88}], "agreement": {"margin": 0.1, "all methods": {"on_each_member's_sign": {"agree": 2, "disagree": 0}, "on_each_pair's_order": {"agree": 1, "disagree": 0}}, "HSE06 against r²SCAN": {"on_each_member's_sign": {"agree": 2, "disagree": 0}, "on_each_pair's_order": {"agree": 1, "disagree": 0}, "mean_difference": 0.055, "mean_absolute_difference_as_percent_of_the_mean_size": 3.5, "mean_absolute_difference_in_changes_between_members_as_percent_of_their_mean_size": 5.8}, "PBEsol against r²SCAN": {"on_each_member's_sign": {"agree": 2, "disagree": 0}, "on_each_pair's_order": {"agree": 1, "disagree": 0}, "mean_difference": -0.06, "mean_absolute_difference_as_percent_of_the_mean_size": 3.8, "mean_absolute_difference_in_changes_between_members_as_percent_of_their_mean_size": 11.5}}}, {"quantity": "shift from the substrate's own line, of a surface atom that the species has changed, in eV", "methods_and_checks": ["Plane-wave PAW DFT in VASP 6.6.1, as the difference of total energies with and without a core hole, corrected on a surface for the hole's periodic images. Each functional takes the same structure, which r²SCAN+rVV10 in our DFT code relaxed, mostly from a learned potential's proposal. Each element's binding energies are tied to one measured line, so the functionals' agreement on their size shows little, and it's their changes between members that test them. The runs have a frozen core, and on our test molecules r²SCAN's 2p shifts of Al, Si, P and S were on average 6 to 7% larger than all-electron PySCF's, by up to 0.6 eV, and some metals' were off by as large a share or more. A small shift whose initial- and final-state parts nearly cancel can be off by a larger one. A member with unlike atoms of an element gives the sort that its note names. Unless the quantity names an element, that atom can be of another element from one member to the next, as the one that binds comes first. Outside metals each face has its own zero, its vacuum level, so a change of binding energy between faces includes that of their potentials, and spectra wouldn't show it as it stands. Members can differ in their site and coverage, and their own records have the known errors."], "members": [{"member": "SiH4", "note": "1s of surface O bonded to 2 Hf, and to Si of the species; its sort is unchecked against measurements", "r²SCAN": -0.12, "HSE06": -0.14, "PBEsol": -0.13}, {"member": "SiCl4", "note": "4f7/2 of surface Hf bonded to 6 O, and to Cl of the species; its sort is unchecked against measurements", "r²SCAN": 0.15, "HSE06": 0.17, "PBEsol": 0.12}], "agreement": {"margin": 0.1, "all methods": {"on_each_member's_sign": {"agree": 2, "disagree": 0}, "on_each_pair's_order": {"agree": 1, "disagree": 0}}, "HSE06 against r²SCAN": {"on_each_member's_sign": {"agree": 2, "disagree": 0}, "on_each_pair's_order": {"agree": 1, "disagree": 0}, "mean_difference": 0.0, "mean_absolute_difference_as_percent_of_the_mean_size": 14.8, "mean_absolute_difference_in_changes_between_members_as_percent_of_their_mean_size": 14.8}, "PBEsol against r²SCAN": {"on_each_member's_sign": {"agree": 2, "disagree": 0}, "on_each_pair's_order": {"agree": 1, "disagree": 0}, "mean_difference": -0.02, "mean_absolute_difference_as_percent_of_the_mean_size": 14.8, "mean_absolute_difference_in_changes_between_members_as_percent_of_their_mean_size": 7.4}}}]}